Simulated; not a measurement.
{"formula": "CuIrSiS4", "space_group": "Imma", "property": "relaxed structure and formation energy", "method": {"name": "r²SCAN", "program": "dft", "known_error": "On compounds other than oxides and halides in our tests, it missed measured formation enthalpies by 0.06 eV per atom and volumes by 1.6% on average. Its competing phases and elements may have used any of our builds. Put on one zero, their energies agreed within 0.13 meV per atom in nine of ten, but about one magnetic run in fifty ended in another state."}, "notes": ["The values with spin–orbit coupling rest on a further run, with no atom moved. All the others leave it out.", "The hull is built from a list of measured and predicted phases of these elements, in the same method. Most of those were relaxed by a learned potential and then loosely by DFT, which in a few left the potential's cell as it was.", "In our tests the cohesive energies of 22 transition metals missed by 0.4 eV per atom on average, and a compound carries its elements' errors in proportion.", "A label such as S1 counts that element's sites, in the structure's order.", "The formation energy is relative to fcc Cu, fcc Ir, diamond Si and orthorhombic S₈.", "Our list of phases has no other structure of this formula, so none was compared.", "r²SCAN puts Cu's and Ag's filled d levels too high, so such a compound's gap is typically 0.6 to 1.1 eV too narrow, and can close."], "structure": {"cell": {"a": 6.84, "b": 7.052, "c": 9.648}, "sites": [["Cu", "4e", 0, 0.25, 0.6207], ["Si", "4c", 0.25, 0.25, 0.25], ["Ir", "4a", 0, 0, 0], ["S", "8h", 0, -0.02, 0.7559], ["S", "8i", 0.2284, 0.25, 0.0139]], "relaxed_in": "r²SCAN", "before_relaxation": {"source": "a guess, made by putting other elements into a known structure and scaling its cell", "space_group": "Imma", "cell": {"a": 6.905, "b": 6.936, "c": 9.715}, "sites": [["Cu", "4e", 0, 0.25, 0.6239], ["Si", "4c", 0.25, 0.25, 0.25], ["Ir", "4a", 0, 0, 0], ["S", "8h", 0, 0.0015, 0.7659], ["S", "8i", 0.2187, 0.25, 0]]}}, "values": {"formation_energy_eV_per_atom": -0.65, "energy_above_hull_meV_per_atom": 0, "cohesive_energy_eV_per_atom": 4.58, "band_gap_eV": 1.4, "gap_is_direct": false, "least_direct_gap_eV": 1.43, "density_g_per_cm3": 5.88, "volume_Å3_per_atom": 16.62, "magnetic_order": "none", "formation_energy_with_spin_orbit_eV_per_atom": -0.649, "band_gap_with_spin_orbit_eV": 1.4, "least_direct_gap_with_spin_orbit_eV": 1.42, "dimensions_of_bonding": 3, "is_polar": false, "nearest_neighbours_Å": {"Cu–S": 2.27, "Si–S": 2.28, "Ir–S": 2.36}, "neighbours": {"Cu": "4 S (2 at 2.27 and 2 at 2.31 Å) [CuS₄ tetrahedron]", "Si": "6 S (2 at 2.28 and 4 at 2.36 Å) [SiS₆ octahedron, angles 86 to 94°]", "Ir": "6 S at 2.36 Å [IrS₆ octahedron, angles 83 to 97°]", "S1": "1 Cu at 2.31 Å, 2 Si at 2.36 Å and 1 Ir at 2.36 Å", "S2": "1 Cu at 2.27 Å, 1 Si at 2.28 Å and 2 Ir at 2.36 Å"}, "shortest_distances_of_other_pairs_Å": {"Si–Si": 3.42, "Si–Ir": 3.44, "Ir–Ir": 3.53, "Cu–Si": 3.96}, "lowest_mixture_of_other_formulas": [{"formula": "CuIr2S4", "space_group": "Fd-3m", "share_of_atoms": 0.438, "formation_energy_eV_per_atom": -0.495, "structure_is_from": "the Materials Project"}, {"formula": "SiS2", "space_group": "Ibam", "share_of_atoms": 0.295, "formation_energy_eV_per_atom": -0.759, "structure_is_from": "the Materials Project"}, {"formula": "Cu3SiS4", "space_group": "I-42m", "share_of_atoms": 0.214, "formation_energy_eV_per_atom": -0.536, "structure_is_from": "Alexandria"}, {"formula": "IrSiS", "space_group": "P2_1/c", "share_of_atoms": 0.054, "formation_energy_eV_per_atom": -0.72, "structure_is_by_analogy": true}], "energy_above_that_mixture_meV_per_atom": -57}, "notes_on_the_results": {"notes": ["DFT reaches this structure both by itself and after a learned potential has taken the relaxation's first steps. No distortion of lower symmetry was looked for, except any that an order of spins or orbitals brings, so the crystal may be unstable against one.", "Through its 4 S, Cu shares corners with 6 Si and 6 Ir. Through its 6 S, Si shares edges with 2 Si and 4 Ir, and corners with 6 Cu. Through its 6 S, Ir shares edges with 4 Si and 2 Ir, and corners with 6 Cu.", "No moments survive from a start with parallel spins.", "The band gap is indirect, from a point near k = (0, 0, 0.33) to Γ. At their nearest, the two edges' k-points lie 0.22 Å⁻¹ apart. The least direct gap lies at Γ. Here k is in the reciprocal axes of the conventional cell."]}, "run_times": {"relaxation_and_ground_state": ["The learned potential PET-MAD, first guess at the structure, which DFT may not use (14 atoms): 15 s on 4 vCPUs (AMD EPYC).", "r²SCAN single point, 4 runs (14 atoms): from 7 s (3×3×3 k-mesh) to 23 s (192 k-points) on 4 vCPUs (AMD EPYC), summing to 70 s.", "r²SCAN relaxation, 2 runs (14 atoms, 48 k-points, 6 steps): 16 s each on 4 vCPUs (AMD EPYC).", "r²SCAN single point with band energies, 4 runs (14 atoms, 48 k-points): from 10 s (bands at 15 k-points) to 14 s (bands at 52 k-points) on 4 vCPUs (AMD EPYC), summing to 48 s.", "r²SCAN+SOC single point with band energies (14 atoms, 3×3×3 k-mesh, bands at 10 k-points): 12 s on 16 vCPUs (AMD EPYC).", "Together these used 14 vCPU-minutes."]}}